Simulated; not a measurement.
{"formula": "RbAl(SeO3)(SeO4)", "space_group": "R-3m", "property": "electric field gradients and quadrupole couplings", "method": {"name": "r²SCAN", "program": "dft", "known_error": "In our tests on 74 crystals, 83 quadrupole couplings of various elements lay typically 10% from the measured ones, and within 25% four times in five, though small ones can be far off."}, "notes": ["The gradients are for atoms at rest. Vzz is the tensor's principal value of largest size. A coupling is the size of eQVzz/h, for the isotope's tabulated quadrupole moment Q (Stone, IAEA, INDC(NDS)-0833, 2021). A site's number counts its element's sites in the structure's order.", "The remaining notes are on the crystal's structure and ground state.", "The gap in r²SCAN is typically 20 to 30% too narrow, by our tests."], "values": {"sites": {"Rb1": {"Vzz_1e21_V_per_m2": 0.57, "asymmetry": 0.0, "isotope": "87Rb", "quadrupole_coupling_size_MHz": 1.85, "highest_NQR_line_MHz": 0.923}, "Rb2": {"Vzz_1e21_V_per_m2": 2.74, "asymmetry": 0.0, "isotope": "87Rb", "quadrupole_coupling_size_MHz": 8.83, "highest_NQR_line_MHz": 4.42}, "Al": {"Vzz_1e21_V_per_m2": 1.46, "asymmetry": 0.0, "Vzz_axis": "along c", "isotope": "27Al", "quadrupole_coupling_size_MHz": 5.19, "highest_NQR_line_MHz": 1.56}, "Se1": {"Vzz_1e21_V_per_m2": -34.7, "asymmetry": 0.0}, "Se2": {"Vzz_1e21_V_per_m2": -8.74, "asymmetry": 0.0}, "O1": {"Vzz_1e21_V_per_m2": 18.7, "asymmetry": 0.0, "isotope": "17O", "quadrupole_coupling_size_MHz": 11.6, "highest_NQR_line_MHz": 3.47}, "O2": {"Vzz_1e21_V_per_m2": 17.8, "asymmetry": 0.01, "isotope": "17O", "quadrupole_coupling_size_MHz": 11.0, "highest_NQR_line_MHz": 3.3}, "O3": {"Vzz_1e21_V_per_m2": 14.1, "asymmetry": 0.22, "isotope": "17O", "quadrupole_coupling_size_MHz": 8.7, "highest_NQR_line_MHz": 2.58}}}, "structure": {"cell": {"a": 5.292, "c": 41.309}, "sites": [["Rb", "3a", 0, 0, 0], ["Rb", "3b", 0, 0, 0.5], ["Al", "6c", 0, 0, 0.0988], ["Se", "6c", 0, 0, 0.2295], ["Se", "6c", 0, 0, 0.3877], ["O", "6c", 0, 0, 0.3487], ["O", "18h", 0.1637, 0.8363, 0.0675], ["O", "18h", 0.1642, 0.8358, 0.7898]], "relaxed_in": "r²SCAN", "starting_structure": "a guess, made by putting other elements into another crystal's structure, and relaxing or resizing it with learned potentials"}, "ground_state": {"method": "r²SCAN", "program": "dft", "energy_above_hull_meV_per_atom": 10, "magnetic_order": "none"}, "notes_on_the_results": {"notes": ["By Löwdin's projections, Al's p orbital along the axis of Vzz holds 0.41 electrons, and the two across it 0.44 each on average. These counts move charge from anions to cations, so they compare only between sites with like neighbours, and to about 0.03 electron. In our tests an imbalance of under 0.2 electron followed the gradient poorly."]}, "run_times": {"this_property": ["r²SCAN single point with electric field gradients (22 atoms, 121 k-points): 33 s on 4 vCPUs (Intel Xeon).", "r²SCAN single point (22 atoms, 121 k-points): 36 s on 4 vCPUs (Intel Xeon).", "Together these used 4.6 vCPU-minutes."]}}